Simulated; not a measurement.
{"reaction": "Hf(NMe2)(OiPr)3 → Hf(OiPr)3 + NMe2", "what": "Loss of NMe2 from (dimethylamido)triisopropoxohafnium as a radical, in the gas", "ligands": {"NMe2": "dimethylamido", "OiPr": "isopropoxo"}, "about": "Each species is calculated as one uncharged molecule in vacuum, in its lowest form found, whatever its form in a real solid, liquid or vapour. Molecules are chosen to fill series, and some have never been made.", "series": ["Loss of NMe2 from M(NMe2)(OiPr)3 as a radical, in the gas", "Loss of X from Hf(OiPr)3X as a radical, in the gas", "Loss of NMe2 from Hf(NMe2)Z3 as a radical, in the gas", "Loss of NMe2 from Hf(NMe2)ₙ(OiPr)₄₋ₙ as a radical, in the gas"], "method": {"program": "The DFT code, in Gaussian basis sets, with all electrons and scalar relativity (X2C).", "structures": "Shapes, conformers and spins were searched with the learned potential OrbMol-v2. The lowest few of each spin were then relaxed in PBE0-D3(BJ), which also gave the harmonic vibrations. That used x2c-TZVPPall on C and H, and the energies' basis on other atoms.", "energies": "Single points on those structures, each with a search for lower electronic states, in x2c-TZVPPall (quadruple zeta from K on) with added diffuse functions, and with no counterpoise correction. Open shells are unrestricted, and so is a singlet where that lowers it. Each species has the spin that is lowest in ωB97M-V, which is the main method. ωB97M(2) is a double hybrid. Its second-order term can fail badly for a partly filled d shell, above all in the first row.", "thermal_terms": "An ideal gas at 1 bar, of rigid rotors with PBE0-D3(BJ)'s unscaled harmonic vibrations. The entropy of modes under about 100 cm⁻¹ is damped by Grimme's formula. Only one conformer counts, so entropies and free energies of floppy molecules are rough. All the methods share these terms, and the spin–orbit shift.", "charges_and_bond_orders": "Intrinsic charges and spin populations come from the DFT code's own form of intrinsic atomic orbitals, and bond orders are Wiberg–Mayer indices in similar orbitals.", "spin_orbit_coupling": "Its shift is that of self-consistent two-component PBE0, in a triple-zeta basis with spin–orbit core potentials on heavy atoms. A light degenerate radical has its first-order lowering instead, and a free F, Cl or Br atom has its hydride's shift plus that lowering (an atom's from the DFT code's built-in PBE atom)."}, "check_against_measurements": "This reaction counts as unchecked, as the check had too few cases like it. On 30 measured transition metals' bond enthalpies (nearly all to F, Cl or methyl, and none of them to Zr or Hf), ωB97M-V is off by a mean of 18 kJ/mol (4.8%), and passes the marks that were set beforehand.", "check_of_the_search": "Of 139 random reactions that were searched again, with 2.5 times the effort and other random starts, 0 of 263 species and 2 of 32 saddles came out over 4 kJ/mol lower. The largest fall in a barrier was 41 kJ/mol (13%). The reaction enthalpies moved by a mean of 0.1 kJ/mol (0.04%). That leaves out 1 whose repeat hadn't ended.", "products_less_reactants": {"enthalpy_at_298_K_kJ_per_mol": {"ωB97M-V": 379.7, "PBE0-D3(BJ)": 363.4, "r²SCAN-D4": 352.2, "ωB97M(2)": 381.4}, "agreement": "The 4 values agree on its sign. They span 29 kJ/mol, or 8% of ωB97M-V's.", "its_parts_kJ_per_mol": {"ωB97M-V electronic energy": 388.9, "spin–orbit shift": 0.3, "PBE0-D3(BJ) zero-point energy": -11.0, "heating to 298 K": 1.5}, "PBE0-D3(BJ)_entropy_at_298_K_J_per_mol_K": 209, "ωB97M-V_Gibbs_energy_at_1_bar_kJ_per_mol": {"298 K": 317, "500 K": 273, "700 K": 230}, "D3(BJ)_dispersion's_part_of_PBE0's_value_kJ_per_mol": 23.4}, "the_broken_bond_in_PBE0-D3(BJ)": {"ligand": "NMe2", "distances_Å": {"Hf–N": 2.031}, "bond_order": 0.94, "relaxed_force_constant_N_per_m": 313, "ligand's_intrinsic_charge_e": -0.36, "ligand's_Bader_charge_e": -0.61, "electronic_energy_to_part_the_unrelaxed_fragments_kJ_per_mol": 398, "their_relaxation_afterwards_kJ_per_mol": {"the rest": -25, "the ligand": -1}}, "ceilings_on_the_rate": {"method": "A rough ceiling, as no path was searched: the equilibrium constant, times the rate at which the two products would rejoin if every collision of hard spheres 5 Å across did so, and at most kT/h. A barrier to rejoining, a change of spin or the need to line up makes the real rate lower, perhaps by powers of ten. It's the forward rate alone, in the high-pressure limit, so a small molecule at a reactor's pressure can be far slower, and a surface far faster. The rates aren't checked against measurements, and an error of 10 kJ/mol changes one 8-fold at 300 °C. The methods share their entropies, whose error can be tenfold too, and isn't in the spread.", "200 °C": {"log10_of_the_rate_per_s": {"ωB97M-V": -21.0, "PBE0-D3(BJ)": -19.2, "r²SCAN-D4": -18.0, "ωB97M(2)": -21.2}, "spread_across_methods_in_powers_of_ten": 3.2, "in_ωB97M-V": {"set_by": "the products' parting", "ΔH_kJ_per_mol": 378, "log10_of_the_prefactor_of_exp(−ΔH/RT)_per_s": 20.7}}, "300 °C": {"log10_of_the_rate_per_s": {"ωB97M-V": -13.7, "PBE0-D3(BJ)": -12.2, "r²SCAN-D4": -11.2, "ωB97M(2)": -13.9}, "spread_across_methods_in_powers_of_ten": 2.7, "in_ωB97M-V": {"set_by": "the products' parting", "ΔH_kJ_per_mol": 377, "log10_of_the_prefactor_of_exp(−ΔH/RT)_per_s": 20.6}}, "400 °C": {"log10_of_the_rate_per_s": {"ωB97M-V": -8.6, "PBE0-D3(BJ)": -7.3, "r²SCAN-D4": -6.5, "ωB97M(2)": -8.7}, "spread_across_methods_in_powers_of_ten": 2.3, "in_ωB97M-V": {"set_by": "the products' parting", "ΔH_kJ_per_mol": 376, "log10_of_the_prefactor_of_exp(−ΔH/RT)_per_s": 20.5}}}, "species": [{"species": "Hf(NMe2)(OiPr)3", "name": "(dimethylamido)triisopropoxohafnium", "formula": "C11H27HfNO3", "spin": "singlet", "starts_relaxed": {"by the learned potential": 48, "by DFT, until clearly higher": 2}, "in_PBE0-D3(BJ)": {"bonds_to_the_centre": [{"ligand": "NMe2", "count": 1, "distances_Å": {"Hf–N": 2.031}, "bond_order": 0.94, "relaxed_force_constant_N_per_m": 313, "ligand's_intrinsic_charge_e": -0.36}, {"ligand": "OiPr", "count": 3, "distances_Å": {"Hf–O": 1.929}, "bond_order": 0.96, "relaxed_force_constant_N_per_m": 341, "ligand's_intrinsic_charge_e": -0.4}], "angles_degrees": {"N–Hf–O": [108, 109], "O–Hf–O": [109, 115]}, "centre's_charge_e": {"intrinsic": 1.5, "Bader": 2.61}, "dipole_moment_D": 0.58, "highest_filled_level_eV": -5.96, "orbital_gap_eV": 5.7, "zero_point_energy_kJ_per_mol": 983.3, "entropy_at_298_K_J_per_mol_K": 706, "strongest_harmonic_infrared_bands_[cm⁻¹,km/mol]": [[1042, 295], [1202, 765], [2966, 243], [2998, 265], [3127, 255]], "atoms_Å": "Hf 0.000 0.000 0.000; C -0.564 -2.844 1.026; N -1.063 -1.705 0.296; C -2.373 -1.944 -0.256; H -1.232 -3.118 1.857; H -0.466 -3.732 0.383; H 0.419 -2.633 1.453; H -2.739 -1.061 -0.786; H -3.106 -2.185 0.528; H -2.371 -2.784 -0.967; C 2.245 -2.169 -2.224; C 1.496 -0.937 -2.699; C 0.318 -1.298 -3.584; O 1.058 -0.191 -1.601; H 3.073 -1.884 -1.573; H 1.571 -2.819 -1.659; H 2.645 -2.737 -3.066; H 2.188 -0.307 -3.275; H -0.214 -0.398 -3.897; H -0.379 -1.936 -3.033; H 0.645 -1.836 -4.477; C -0.794 3.778 -0.427; C -1.766 2.651 -0.724; C -2.076 2.545 -2.205; O -1.251 1.438 -0.259; H 0.143 3.617 -0.968; H -1.205 4.742 -0.732; H -0.572 3.819 0.641; H -2.701 2.845 -0.181; H -2.775 1.727 -2.391; H -1.159 2.348 -2.766; H -2.520 3.469 -2.580; C 2.511 2.115 2.103; C 2.315 0.615 2.222; C 3.532 -0.157 1.747; O 1.189 0.219 1.496; H 2.709 2.386 1.062; H 1.615 2.644 2.432; H 3.354 2.450 2.711; H 2.133 0.370 3.277; H 3.363 -1.231 1.841; H 4.416 0.106 2.331; H 3.730 0.069 0.696"}}, {"species": "Hf(OiPr)3", "name": "triisopropoxohafnium", "formula": "C9H21HfO3", "spin": "doublet", "⟨S²⟩_in_ωB97M-V": 0.751, "starts_relaxed": {"by the learned potential": 48, "by DFT, until clearly higher": 2}, "in_PBE0-D3(BJ)": {"bonds_to_the_centre": [{"ligand": "OiPr", "count": 3, "distances_Å": {"Hf–O": 1.911}, "bond_order": 1.01, "relaxed_force_constant_N_per_m": 407, "ligand's_intrinsic_charge_e": -0.37}], "angles_degrees": {"O–Hf–O": [120]}, "centre's_charge_e": {"intrinsic": 1.12, "Bader": 2.06}, "centre's_intrinsic_spin_population": 1.04, "dipole_moment_D": 0.28, "highest_filled_level_eV": -4.39, "orbital_gap_eV": 3.16, "zero_point_energy_kJ_per_mol": 769.6, "entropy_at_298_K_J_per_mol_K": 637, "strongest_harmonic_infrared_bands_[cm⁻¹,km/mol]": [[1055, 364], [1183, 152], [1208, 1169], [3127, 159], [3132, 164]], "atoms_Å": "Hf 0.000 0.000 0.000; C -1.247 0.024 3.854; C -1.376 -1.068 2.810; C -0.688 -2.351 3.237; O -0.847 -0.629 1.593; H -1.699 -0.285 4.799; H -1.743 0.936 3.516; H -0.193 0.251 4.032; H -2.442 -1.278 2.651; H 0.376 -2.168 3.403; H -1.121 -2.735 4.162; H -0.789 -3.114 2.464; C 1.977 -1.314 -3.256; C 1.078 -2.095 -2.316; C 1.806 -3.250 -1.656; O 0.557 -1.242 -1.339; H 2.829 -0.906 -2.706; H 2.356 -1.955 -4.054; H 1.430 -0.485 -3.707; H 0.233 -2.496 -2.891; H 1.138 -3.786 -0.980; H 2.179 -3.952 -2.403; H 2.653 -2.876 -1.077; C 1.065 3.392 -1.903; C 0.721 3.195 -0.439; C -0.431 4.078 0.003; O 0.409 1.854 -0.200; H 1.887 2.736 -2.193; H 1.359 4.425 -2.098; H 0.199 3.155 -2.526; H 1.603 3.443 0.166; H -1.323 3.852 -0.585; H -0.660 3.908 1.055; H -0.185 5.133 -0.133"}}, {"species": "NMe2", "name": "dimethylaminyl radical", "formula": "C2H6N", "smiles": "C[N]C", "spin": "doublet", "⟨S²⟩_in_ωB97M-V": 0.754}], "run_times": ["search over shapes, conformers and spins, with the learned potential OrbMol-v2, 3 runs (9 to 43 atoms): 11 to 697 s each on 4 vCPUs (AMD EPYC).", "PBE0-D3(BJ) relaxations and vibrations, in the DFT code, 2 runs (34 to 43 atoms): 690 to 1,456 s each on 16 vCPUs (AMD EPYC).", "single points in four functionals, with PBE0's charges and bond orders, in the DFT code, 2 runs (34 to 43 atoms): 287 to 377 s each on 16 vCPUs (AMD EPYC).", "PBE0-D3(BJ) relaxations and vibrations, in the DFT code (9 atoms): 16 s on 4 vCPUs (AMD EPYC).", "single points in four functionals, with PBE0's charges and bond orders, in the DFT code (9 atoms): 31 s on 4 vCPUs (AMD EPYC).", "PBE0 single points without and with spin–orbit coupling, in the DFT code, 2 runs (34 to 43 atoms): 45 to 145 s each on 16 vCPUs (AMD EPYC).", "PBE0 single points without and with spin–orbit coupling, in the DFT code (9 atoms): 23 s on 4 vCPUs (AMD EPYC).", "PBE0-D3(BJ) single points of the two unrelaxed fragments, in the DFT code (34 atoms): 108 s on 16 vCPUs (Intel Xeon)."]}